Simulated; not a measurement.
{"formula": "ErVO4", "space_group": "I4_1/amd", "property": "the elastic constants, and the bulk, shear and Young's moduli", "method": {"name": "small strains, starting from the crystal as relaxed in revPBE", "program": "our DFT code", "run_in": "revPBE", "as_run": ["Our DFT code strained the relaxed crystal, in revPBE."], "in_general": "The cell is strained slightly along each independent direction, its atoms are relaxed, and the elastic constants are read from the stresses, in the ground state's own method and magnetic order. The moduli are Hill's means for a dense polycrystal at 0 K. They say how a perfect crystal gives at first, and nothing of when it yields or breaks. Our DFT code, VASP or ABINIT gives the forces and stresses, and our own scripts fit the constants to them. Outside our DFT code they also relax the atoms, and they correct VASP's stress for its cutoff.", "caveats": ["Our PAW files hold the 4f electrons of Er in the core, as those of a trivalent ion, so its 4f moments and levels are left out unless a method treats that shell by name."]}, "notes": ["Our DFT code strained the relaxed crystal, in revPBE."], "values": {"bulk_modulus_in_GPa": 123, "shear_modulus_in_GPa": 50, "Young's_modulus_in_GPa": 131}, "structure": {"origin_choice": 2, "cell": {"a": 7.191, "c": 6.309}, "sites": [["Er", "4a", 0, 0.75, 0.125], ["V", "4b", 0, 0.25, 0.375], ["O", "16h", 0, 0.0655, 0.2003]], "relaxed_in": "revPBE", "starting_structure": "a measured one from the Crystallography Open Database"}, "notes_on_the_results": {"notes": ["Elastic constants in GPa (atoms relaxed under strains of about 1%, x along a and y in the plane of a and b): C₁₁ = 217, C₁₂ = 43.0, C₁₃ = 80.7, C₃₃ = 286, C₄₄ = 43.9, C₆₆ = 21.2.", "A polycrystal, by Hill's mean: bulk modulus 123 GPa, shear modulus 49.5 GPa, Young's modulus 131 GPa, Poisson's ratio 0.32."]}, "run_times": {"this_calculation": ["Our DFT code, revPBE relaxation in a fixed cell for the elastic constants, 2 runs (12 atoms, 5×5×5 k-mesh, 6 steps): 11 to 22 s each on 16 vCPUs.", "Our DFT code, revPBE relaxation in a fixed cell for the elastic constants, 2 runs (12 atoms, 5×5×5 k-mesh, 4 steps): 10 to 18 s each on 4 vCPUs.", "Together these used 11 vCPU-minutes."]}}